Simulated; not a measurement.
{"pair": "Zn–Pd", "atomic_numbers": [30, 46], "series": ["Short-range repulsion between Zn and another atom", "Short-range repulsion between Pd and another atom"], "about": "The energy of two neutral atoms as they're pushed together, over that of the separate atoms in the same method. It sets how an ion scatters and slows in plasma etching, sputtering and implantation. Each value is that of the lowest electronic state found with the nuclei at rest. A real collision can be too fast to stay in that state, and can eject electrons, and in a solid the neighbours change the last few eV.", "method": "All-electron calculations in PySCF, spin-unrestricted, with scalar relativity (spin-free X2C), Gaussian nuclei, density fitting and no spin–orbit coupling. The basis is Dyall's uncontracted all-electron triple-zeta one, to which we added even-tempered diffuse functions, and d and f functions in its gaps. It has no counterpoise correction. Of the functionals, r²SCAN is the main one, and only ωB97M-V has a term for dispersion.", "search": "At each distance r²SCAN searched the spins and the numbers of filled σ, π, δ and φ orbitals, in the like double-zeta basis, with real orbitals and the symmetry C2v. It moved one electron at a time, tried the neighbouring distances' configurations and orbitals, and tried opposite spins on the two atoms. The other methods ranked up to twelve of its configurations within 2 eV of its lowest, in that basis. Its own lowest few and each of theirs were then run in the triple-zeta basis, where each method gives its lowest. They all start from r²SCAN's orbitals, so they can miss a state that it puts higher or lacks, as where Hartree–Fock would part the two spins further, or slide into another of the same symmetry. No solution's stability was tested, so one may be a saddle point, and too high. For each free atom, up to eight within 2 eV were run in every method. A d-block atom was also run from every high-spin filling of its s and d orbitals, and of their hybrids. Under about 100 eV, Hartree–Fock then made a like search of its own for the pair, and gives the lower of its two results. MP2 and CCSD(T) weren't run on that search's states.", "correlated_methods": "CCSD(T) is unrestricted MP2 in the triple-zeta basis, plus the difference between CCSD(T) and MP2 in the double-zeta one, without its highest empty orbitals. For the pair it's the lowest over the configurations that are lowest in r²SCAN, ωB97M-V or MP2. A run with an amplitude over 0.6 has broken down, and isn't counted, for the pair or for an atom. CCSD(T) also needs the same Hartree–Fock determinant in both bases. So under 100 eV it isn't given where a jump in the difference between their MP2 correlation energies suggests otherwise, as at about 0.2% of points. MP2 and CCSD(T) correlate the outer 28 of the 76 electrons, and are given only at distances where a gap still lies between those and the rest. In MP2 tests of four heavy pairs that freeze shallow shells, that raised the repulsion by up to 4% at 20 to 110 eV, and by up to 16% at a few eV.", "formulas": "ZBL, Kr–C and Molière aren't calculations of this pair. They're the general screened Coulomb formulas that simulators of sputtering and implantation use, with the last two on Firsov's screening length, as in SDTrimSP's manual (Mutzke et al., report IPP 2019-02).", "numerical_checks": "A sample of 89 pairs was searched again, about twice as widely. Atoms with open d shells are the hardest to search, and there is one such atom in 39 of those pairs, and two in 14. Of the sample's 1845 distances, the second search was over 0.05 eV lower at 5 (at worst by 0.08 eV, for Mg–La at 2.2 Å, or 4% of its energy of 2.11 eV), and the first at 4 (at worst by 0.12 eV, for Br–Zr at 2 Å, or 7.1% of its energy of -1.67 eV). At 24 test geometries of 12 pairs, a much finer grid, exact integrals on the same density, and dropping fewer nearly dependent functions each moved r²SCAN's repulsion by at most 0.004 eV, and at most 0.7%.", "lab_check": "This sort of pair hasn't been checked against measurements, which we have only for pairs of noble gases. Pairs of noble gases missed our check against 26 curves of 14 pairs, which were fitted to the scattering of fast beams between 1954 and 1974, and mostly come from one review (Leonas, Sov. Phys. Usp. 15, 266 (1973)). At the middles of those curves, from 0.4 to 78 eV, r²SCAN's closest approach is off by a mean 5.4% (the mark was 5%, the signed mean is +3.7% and the worst 13%), CCSD(T)'s by 5.4% and the ZBL formula's by 9.7%. In its changes between pairs, of a mean 0.61 Å, r²SCAN is off by 21% (the mark was a third), with the right sign in 219 of the 222 over 0.1 Å.", "free_atoms_in_r²SCAN": {"Zn": {"spin": 0, "highest_filled_level_eV": -6.22}, "Pd": {"spin": 0, "highest_filled_level_eV": -4.03, "spin_in_other_methods": {"Hartree–Fock": 2}}}, "energies_eV": [{"distance_Å": 0.3, "r²SCAN": 8662.9, "LDA": 8644.0, "PBE0": 8659.0, "ωB97M-V": 8664.1, "Hartree–Fock": 8669.1, "ZBL": 8804.4, "Kr–C": 8532.0, "Molière": 8961.0}, {"distance_Å": 0.35, "r²SCAN": 5810.4, "LDA": 5794.6, "PBE0": 5807.0, "ωB97M-V": 5811.3, "Hartree–Fock": 5814.3, "ZBL": 5922.8, "Kr–C": 5747.3, "Molière": 6301.5}, {"distance_Å": 0.4, "r²SCAN": 4033.0, "LDA": 4020.0, "PBE0": 4030.4, "ωB97M-V": 4034.3, "Hartree–Fock": 4036.0, "ZBL": 4122.4, "Kr–C": 3995.6, "Molière": 4572.3}, {"distance_Å": 0.45, "r²SCAN": 2906.2, "LDA": 2895.7, "PBE0": 2904.9, "ωB97M-V": 2908.3, "Hartree–Fock": 2911.0, "ZBL": 2948.6, "Kr–C": 2849.3, "Molière": 3392.8}, {"distance_Å": 0.5, "r²SCAN": 2103.1, "LDA": 2094.6, "PBE0": 2102.0, "ωB97M-V": 2104.7, "Hartree–Fock": 2106.5, "ZBL": 2156.6, "Kr–C": 2075.1, "Molière": 2559.5}, {"distance_Å": 0.6, "r²SCAN": 1096.7, "LDA": 1091.4, "PBE0": 1096.3, "ωB97M-V": 1098.2, "Hartree–Fock": 1097.6, "MP2": 1095.9, "CCSD(T)": 1095.8, "ZBL": 1215.3, "Kr–C": 1158.1, "Molière": 1508.3}, {"distance_Å": 0.7, "r²SCAN": 615.4, "LDA": 611.8, "PBE0": 615.5, "ωB97M-V": 616.9, "Hartree–Fock": 616.3, "MP2": 614.5, "CCSD(T)": 614.5, "ZBL": 721.7, "Kr–C": 681.1, "Molière": 917.8}, {"distance_Å": 0.8, "r²SCAN": 369.3, "LDA": 366.5, "PBE0": 369.7, "ωB97M-V": 370.9, "Hartree–Fock": 371.1, "MP2": 368.5, "CCSD(T)": 368.8, "ZBL": 445.6, "Kr–C": 416.5, "Molière": 570.9}, {"distance_Å": 0.9, "r²SCAN": 230.4, "LDA": 228.0, "PBE0": 231.0, "ωB97M-V": 231.9, "Hartree–Fock": 232.8, "MP2": 229.7, "CCSD(T)": 230.3, "ZBL": 283.6, "Kr–C": 262.2, "Molière": 360.9}, {"distance_Å": 1.0, "r²SCAN": 145.7, "LDA": 143.6, "PBE0": 146.5, "ωB97M-V": 147.3, "Hartree–Fock": 148.3, "MP2": 145.4, "CCSD(T)": 145.9, "ZBL": 185.0, "Kr–C": 168.7, "Molière": 231.1}, {"distance_Å": 1.1, "r²SCAN": 92.43, "LDA": 90.57, "PBE0": 93.45, "ωB97M-V": 94.2, "Hartree–Fock": 95.76, "MP2": 92.66, "CCSD(T)": 93.02, "ZBL": 123.4, "Kr–C": 110.3, "Molière": 149.4}, {"distance_Å": 1.2, "r²SCAN": 58.29, "LDA": 56.7, "PBE0": 59.39, "ωB97M-V": 60.15, "Hartree–Fock": 61.8, "MP2": 57.79, "CCSD(T)": 58.94, "ZBL": 83.84, "Kr–C": 73.11, "Molière": 97.46}, {"distance_Å": 1.3, "r²SCAN": 36.22, "LDA": 34.91, "PBE0": 37.16, "ωB97M-V": 37.84, "Hartree–Fock": 39.7, "MP2": 36.05, "CCSD(T)": 36.79, "ZBL": 57.97, "Kr–C": 48.92, "Molière": 64.0}, {"distance_Å": 1.4, "r²SCAN": 22.06, "LDA": 20.98, "PBE0": 22.87, "ωB97M-V": 23.45, "Hartree–Fock": 24.94, "MP2": 21.95, "CCSD(T)": 22.52, "ZBL": 40.72, "Kr–C": 33.0, "Molière": 42.28}, {"distance_Å": 1.5, "r²SCAN": 13.03, "LDA": 12.13, "PBE0": 13.76, "ωB97M-V": 14.27, "Hartree–Fock": 15.57, "MP2": 12.98, "CCSD(T)": 13.47, "ZBL": 29.03, "Kr–C": 22.4, "Molière": 28.08}, {"distance_Å": 1.6, "r²SCAN": 7.298, "LDA": 6.522, "PBE0": 7.96, "ωB97M-V": 8.412, "Hartree–Fock": 9.608, "MP2": 7.301, "CCSD(T)": 7.72, "ZBL": 20.97, "Kr–C": 15.29, "Molière": 18.73}, {"distance_Å": 1.8, "r²SCAN": 1.406, "LDA": 0.802, "PBE0": 1.961, "ωB97M-V": 2.32, "Hartree–Fock": 3.395, "MP2": 1.48, "CCSD(T)": 1.809, "ZBL": 11.33, "Kr–C": 7.218, "Molière": 8.425}, {"distance_Å": 2.0, "r²SCAN": -0.778, "LDA": -1.265, "PBE0": -0.318, "ωB97M-V": -0.028, "Hartree–Fock": 0.93, "MP2": -0.661, "CCSD(T)": -0.406, "ZBL": 6.368, "Kr–C": 3.453, "Molière": 3.838}, {"distance_Å": 2.2, "r²SCAN": -1.404, "LDA": -1.804, "PBE0": -1.032, "ωB97M-V": -0.795, "Hartree–Fock": 0.03, "MP2": -1.26, "CCSD(T)": -1.073, "ZBL": 3.692, "Kr–C": 1.67, "Molière": 1.766}], "closest_approach": {"about": "The turning point of a head-on collision with that energy in the centre-of-mass frame, by interpolating each method's energies.", "values": [{"energy_eV": 1, "distance_Å": {"r²SCAN": 1.825, "LDA": 1.788, "PBE0": 1.861, "ωB97M-V": 1.886, "Hartree–Fock": 1.991, "MP2": 1.83, "CCSD(T)": 1.852, "ZBL": 2.715, "Kr–C": 2.343, "Molière": 2.348}, "formulas'_errors_in_%_of_r²SCAN's_distance": {"ZBL": 48.8, "Kr–C": 28.4, "Molière": 28.7}, "of_the_methods_but_Hartree–Fock": {"spread_in_%_of_r²SCAN's_distance": 5.4, "against_ZBL": "all stop the atoms closer together"}}, {"energy_eV": 3, "distance_Å": {"r²SCAN": 1.723, "LDA": 1.698, "PBE0": 1.748, "ωB97M-V": 1.765, "Hartree–Fock": 1.822, "MP2": 1.726, "CCSD(T)": 1.741, "ZBL": 2.279, "Kr–C": 2.039, "Molière": 2.063}, "formulas'_errors_in_%_of_r²SCAN's_distance": {"ZBL": 32.2, "Kr–C": 18.3, "Molière": 19.7}, "of_the_methods_but_Hartree–Fock": {"spread_in_%_of_r²SCAN's_distance": 3.9, "against_ZBL": "all stop the atoms closer together"}}, {"energy_eV": 10, "distance_Å": {"r²SCAN": 1.547, "LDA": 1.533, "PBE0": 1.56, "ωB97M-V": 1.568, "Hartree–Fock": 1.592, "MP2": 1.547, "CCSD(T)": 1.555, "ZBL": 1.842, "Kr–C": 1.713, "Molière": 1.757}, "formulas'_errors_in_%_of_r²SCAN's_distance": {"ZBL": 19.1, "Kr–C": 10.7, "Molière": 13.5}, "of_the_methods_but_Hartree–Fock": {"spread_in_%_of_r²SCAN's_distance": 2.3, "against_ZBL": "all stop the atoms closer together"}}, {"energy_eV": 30, "distance_Å": {"r²SCAN": 1.339, "LDA": 1.33, "PBE0": 1.345, "ωB97M-V": 1.349, "Hartree–Fock": 1.361, "MP2": 1.338, "CCSD(T)": 1.342, "ZBL": 1.49, "Kr–C": 1.424, "Molière": 1.484}, "formulas'_errors_in_%_of_r²SCAN's_distance": {"ZBL": 11.3, "Kr–C": 6.4, "Molière": 10.8}, "of_the_methods_but_Hartree–Fock": {"spread_in_%_of_r²SCAN's_distance": 1.4, "against_ZBL": "all stop the atoms closer together"}}, {"energy_eV": 100, "distance_Å": {"r²SCAN": 1.083, "LDA": 1.079, "PBE0": 1.085, "ωB97M-V": 1.087, "Hartree–Fock": 1.09, "MP2": 1.083, "CCSD(T)": 1.084, "ZBL": 1.154, "Kr–C": 1.124, "Molière": 1.194}, "formulas'_errors_in_%_of_r²SCAN's_distance": {"ZBL": 6.6, "Kr–C": 3.8, "Molière": 10.3}, "of_the_methods_but_Hartree–Fock": {"spread_in_%_of_r²SCAN's_distance": 0.7, "against_ZBL": "all stop the atoms closer together"}}, {"energy_eV": 300, "distance_Å": {"r²SCAN": 0.843, "LDA": 0.842, "PBE0": 0.844, "ωB97M-V": 0.844, "Hartree–Fock": 0.845, "MP2": 0.843, "CCSD(T)": 0.843, "ZBL": 0.887, "Kr–C": 0.87, "Molière": 0.941}, "formulas'_errors_in_%_of_r²SCAN's_distance": {"ZBL": 5.2, "Kr–C": 3.2, "Molière": 11.6}, "of_the_methods_but_Hartree–Fock": {"spread_in_%_of_r²SCAN's_distance": 0.4, "against_ZBL": "all stop the atoms closer together"}}, {"energy_eV": 1000, "distance_Å": {"r²SCAN": 0.615, "LDA": 0.614, "PBE0": 0.615, "ωB97M-V": 0.615, "Hartree–Fock": 0.615, "MP2": 0.615, "CCSD(T)": 0.615, "ZBL": 0.636, "Kr–C": 0.627, "Molière": 0.682}, "formulas'_errors_in_%_of_r²SCAN's_distance": {"ZBL": 3.4, "Kr–C": 1.9, "Molière": 10.9}, "of_the_methods_but_Hartree–Fock": {"spread_in_%_of_r²SCAN's_distance": 0.2, "against_ZBL": "all stop the atoms closer together"}}, {"energy_eV": 3000, "distance_Å": {"r²SCAN": 0.4451, "LDA": 0.4445, "PBE0": 0.445, "ωB97M-V": 0.4452, "Hartree–Fock": 0.4453, "ZBL": 0.4473, "Kr–C": 0.4422, "Molière": 0.4715}, "formulas'_errors_in_%_of_r²SCAN's_distance": {"ZBL": 0.5, "Kr–C": -0.7, "Molière": 5.9}, "of_the_methods_but_Hartree–Fock": {"spread_in_%_of_r²SCAN's_distance": 0.1, "against_ZBL": "all stop the atoms closer together"}}]}, "momentum_transfer_cross_section": {"about": "The classical scattering integral of 1 − cos θ over the impact area, at that energy in the centre-of-mass frame, by our own quadrature. A calculated curve counts only where it's positive, so the pair's attraction is left out. The nuclear stopping is the energy that the moving atom loses to one at rest, integrated over the impact area, and so is that area times half its loss in a head-on collision. It's for the elements' mean masses, and leaves out electronic stopping.", "values": [{"energy_eV": 100, "area_Å²": {"r²SCAN": 4.25, "LDA": 4.21, "PBE0": 4.27, "ωB97M-V": 4.28, "Hartree–Fock": 4.32, "MP2": 4.24, "CCSD(T)": 4.26, "ZBL": 4.88, "Kr–C": 4.59, "Molière": 5.11}, "formulas'_errors_in_%_of_r²SCAN's_area": {"ZBL": 14.9, "Kr–C": 8.1, "Molière": 20.4}, "nuclear_stopping": {"Zn on Pd": {"energy_in_the_laboratory_eV": 161, "eV_Å²": {"r²SCAN": 323.0, "ZBL": 371.0}}, "Pd on Zn": {"energy_in_the_laboratory_eV": 263, "eV_Å²": {"r²SCAN": 526.0, "ZBL": 604.0}}}}, {"energy_eV": 300, "area_Å²": {"r²SCAN": 2.68, "LDA": 2.67, "PBE0": 2.68, "ωB97M-V": 2.69, "Hartree–Fock": 2.69, "MP2": 2.68, "CCSD(T)": 2.68, "ZBL": 2.96, "Kr–C": 2.84, "Molière": 3.28}, "formulas'_errors_in_%_of_r²SCAN's_area": {"ZBL": 10.3, "Kr–C": 6.0, "Molière": 22.4}, "nuclear_stopping": {"Zn on Pd": {"energy_in_the_laboratory_eV": 484, "eV_Å²": {"r²SCAN": 612.0, "ZBL": 675.0}}, "Pd on Zn": {"energy_in_the_laboratory_eV": 788, "eV_Å²": {"r²SCAN": 996.0, "ZBL": 1100.0}}}}, {"energy_eV": 1000, "area_Å²": {"r²SCAN": 1.46, "LDA": 1.45, "PBE0": 1.46, "ωB97M-V": 1.46, "Hartree–Fock": 1.46, "MP2": 1.45, "CCSD(T)": 1.45, "ZBL": 1.58, "Kr–C": 1.53, "Molière": 1.82}, "formulas'_errors_in_%_of_r²SCAN's_area": {"ZBL": 8.6, "Kr–C": 5.2, "Molière": 24.7}, "nuclear_stopping": {"Zn on Pd": {"energy_in_the_laboratory_eV": 1614, "eV_Å²": {"r²SCAN": 1110.0, "ZBL": 1200.0}}, "Pd on Zn": {"energy_in_the_laboratory_eV": 2628, "eV_Å²": {"r²SCAN": 1800.0, "ZBL": 1960.0}}}}, {"energy_eV": 3000, "area_Å²": {"r²SCAN": 0.792, "LDA": 0.791, "PBE0": 0.792, "ωB97M-V": 0.793, "Hartree–Fock": 0.793, "ZBL": 0.815, "Kr–C": 0.795, "Molière": 0.929}, "formulas'_errors_in_%_of_r²SCAN's_area": {"ZBL": 2.9, "Kr–C": 0.3, "Molière": 17.2}, "nuclear_stopping": {"Zn on Pd": {"energy_in_the_laboratory_eV": 4843, "eV_Å²": {"r²SCAN": 1810.0, "ZBL": 1860.0}}, "Pd on Zn": {"energy_in_the_laboratory_eV": 7883, "eV_Å²": {"r²SCAN": 2950.0, "ZBL": 3030.0}}}}]}, "electronic_states": {"about": "In r²SCAN. The screening is the energy as a share of the bare nuclei's repulsion. The spin is the excess of electrons with one spin over those with the other, or 2S. Where S² is well over S(S + 1), the determinant mixes several spin states, and its spin needn't be the true ground state's. Other methods' spins are given where their lowest configuration's differs. A dipole is positive if the second atom's end is. The next configuration's energy is over the lowest's, and is given only where one that was run lies within 1 eV. It has to differ in its numbers of σ, π, δ or φ electrons, or of doubly filled orbitals.", "values": [{"distance_Å": 0.3, "screening": 0.131, "electrons": "30 σ, 32 π, 12 δ, 2 φ", "spin": 0, "S²": 1.0, "highest_filled_level_eV": -4.65, "dipole_D": -0.68, "spin_in_other_methods": {"LDA": 2, "PBE0": 2, "ωB97M-V": 2, "Hartree–Fock": 2}, "next_configuration_eV": 0.96, "starts_tried": 14}, {"distance_Å": 0.35, "screening": 0.102, "electrons": "30 σ, 34 π, 12 δ", "spin": 2, "S²": 2.01, "highest_filled_level_eV": -5.48, "dipole_D": -0.37, "next_configuration_eV": 0.86, "starts_tried": 12}, {"distance_Å": 0.4, "screening": 0.0812, "electrons": "29 σ, 35 π, 12 δ", "spin": 2, "S²": 2.01, "highest_filled_level_eV": -4.89, "dipole_D": 0.3, "next_configuration_eV": 0.07, "starts_tried": 14}, {"distance_Å": 0.45, "screening": 0.0658, "electrons": "30 σ, 34 π, 12 δ", "spin": 2, "S²": 2.07, "highest_filled_level_eV": -5.69, "dipole_D": 1.76, "starts_tried": 15}, {"distance_Å": 0.5, "screening": 0.0529, "electrons": "32 σ, 32 π, 12 δ", "spin": 0, "S²": 0.0, "highest_filled_level_eV": -4.79, "dipole_D": -1.26, "spin_in_other_methods": {"Hartree–Fock": 2}, "next_configuration_eV": 0.3, "starts_tried": 9}, {"distance_Å": 0.6, "screening": 0.0331, "electrons": "32 σ, 32 π, 12 δ", "spin": 0, "S²": 0.0, "highest_filled_level_eV": -4.89, "dipole_D": -0.29, "starts_tried": 8}, {"distance_Å": 0.7, "screening": 0.0217, "electrons": "32 σ, 32 π, 12 δ", "spin": 0, "S²": 0.0, "highest_filled_level_eV": -4.97, "dipole_D": -0.1, "starts_tried": 7}, {"distance_Å": 0.8, "screening": 0.0149, "electrons": "32 σ, 32 π, 12 δ", "spin": 0, "S²": 0.0, "highest_filled_level_eV": -4.93, "dipole_D": -0.06, "next_configuration_eV": 0.95, "starts_tried": 7}, {"distance_Å": 0.9, "screening": 0.0104, "electrons": "32 σ, 32 π, 12 δ", "spin": 0, "S²": 0.0, "highest_filled_level_eV": -4.73, "dipole_D": -0.24, "spin_in_other_methods": {"Hartree–Fock": 2}, "next_configuration_eV": 0.37, "starts_tried": 10}, {"distance_Å": 1.0, "screening": 0.00733, "electrons": "32 σ, 32 π, 12 δ", "spin": 0, "S²": 0.0, "highest_filled_level_eV": -4.55, "dipole_D": -0.41, "spin_in_other_methods": {"Hartree–Fock": 2}, "next_configuration_eV": 0.2, "starts_tried": 11}, {"distance_Å": 1.1, "screening": 0.00512, "electrons": "32 σ, 32 π, 12 δ", "spin": 0, "S²": 0.0, "highest_filled_level_eV": -4.35, "dipole_D": -0.25, "spin_in_other_methods": {"Hartree–Fock": 2}, "next_configuration_eV": 0.52, "starts_tried": 8}, {"distance_Å": 1.2, "screening": 0.00352, "electrons": "32 σ, 32 π, 12 δ", "spin": 0, "S²": 0.0, "highest_filled_level_eV": -4.03, "dipole_D": 0.34, "spin_in_other_methods": {"Hartree–Fock": 2}, "next_configuration_eV": 0.57, "starts_tried": 8}, {"distance_Å": 1.3, "screening": 0.00237, "electrons": "32 σ, 32 π, 12 δ", "spin": 0, "S²": 0.0, "highest_filled_level_eV": -3.94, "dipole_D": 0.87, "next_configuration_eV": 0.93, "starts_tried": 10}, {"distance_Å": 1.4, "screening": 0.00155, "electrons": "32 σ, 32 π, 12 δ", "spin": 0, "S²": 0.0, "highest_filled_level_eV": -4.21, "dipole_D": 0.99, "starts_tried": 10}, {"distance_Å": 1.5, "screening": 0.000984, "electrons": "32 σ, 32 π, 12 δ", "spin": 0, "S²": 0.0, "highest_filled_level_eV": -4.54, "dipole_D": 0.91, "starts_tried": 14}, {"distance_Å": 1.6, "screening": 0.000588, "electrons": "32 σ, 32 π, 12 δ", "spin": 0, "S²": 0.0, "highest_filled_level_eV": -4.77, "dipole_D": 0.8, "starts_tried": 14}, {"distance_Å": 1.8, "screening": 0.000127, "electrons": "32 σ, 32 π, 12 δ", "spin": 0, "S²": 0.0, "highest_filled_level_eV": -4.93, "dipole_D": 0.59, "starts_tried": 14}, {"distance_Å": 2.0, "screening": -7.83e-05, "electrons": "32 σ, 32 π, 12 δ", "spin": 0, "S²": 0.0, "highest_filled_level_eV": -4.87, "dipole_D": 0.44, "starts_tried": 14}, {"distance_Å": 2.2, "screening": -0.000155, "electrons": "32 σ, 32 π, 12 δ", "spin": 0, "S²": 0.0, "highest_filled_level_eV": -4.7, "dipole_D": 0.32, "starts_tried": 15}]}, "convergence_with_the_basis": [{"distance_Å": 0.45, "r²SCAN_eV": {"double_zeta": 2956.1, "triple_zeta": 2906.2, "quadruple_zeta": 2899.6}, "triple_over_quadruple_in_%": 0.2}, {"distance_Å": 0.8, "r²SCAN_eV": {"double_zeta": 374.6, "triple_zeta": 369.3, "quadruple_zeta": 368.3}, "triple_over_quadruple_in_%": 0.3}, {"distance_Å": 1.3, "r²SCAN_eV": {"double_zeta": 36.69, "triple_zeta": 36.22, "quadruple_zeta": 36.17}, "triple_over_quadruple_in_%": 0.2}, {"distance_Å": 1.8, "r²SCAN_eV": {"double_zeta": 1.48, "triple_zeta": 1.406, "quadruple_zeta": 1.396}, "triple_over_quadruple_in_%": 0.7}], "against_VASP": {"about": "How close VASP's PAW files can come. These are other runs than those above: r²SCAN without spin and with Fermi smearing of 0.3 eV, for the pair and its atoms, so that both codes treat spin and occupations alike. The values are free energies. VASP had its PBE-made files, a cubic box of 11 Å and the stated cutoff. Its error is against PySCF with all electrons, and includes those of its frozen cores, its overlapping spheres, its cutoff and its box, and that of PySCF's basis. The box's reached 3.5% in tests with Cs, at 3 eV. VASP's error is given as a percentage only where the all-electron repulsion is over 3 eV. A null is a run that didn't converge or finish, as VASP's may not where its spheres overlap far.", "values": [{"distance_Å": 1.0, "all_electrons_eV": 145.7, "VASP_eV": {"Zn and Pd at 400 eV": 61.81, "Zn and Pd_pv at 400 eV": 120.5, "Zn_sv_GW and Pd_sv_GW at 900 eV": 165.6}, "error_in_%": {"Zn and Pd at 400 eV": -57.6, "Zn and Pd_pv at 400 eV": -17.3, "Zn_sv_GW and Pd_sv_GW at 900 eV": 13.6}}, {"distance_Å": 1.1, "all_electrons_eV": 92.54, "VASP_eV": {"Zn and Pd at 400 eV": 39.31, "Zn and Pd_pv at 400 eV": 73.44, "Zn_sv_GW and Pd_sv_GW at 900 eV": 96.49}, "error_in_%": {"Zn and Pd at 400 eV": -57.5, "Zn and Pd_pv at 400 eV": -20.6, "Zn_sv_GW and Pd_sv_GW at 900 eV": 4.3}}, {"distance_Å": 1.2, "all_electrons_eV": 58.44, "VASP_eV": {"Zn and Pd at 400 eV": 27.35, "Zn and Pd_pv at 400 eV": 46.16, "Zn_sv_GW and Pd_sv_GW at 900 eV": 58.57}, "error_in_%": {"Zn and Pd at 400 eV": -53.2, "Zn and Pd_pv at 400 eV": -21.0, "Zn_sv_GW and Pd_sv_GW at 900 eV": 0.2}}, {"distance_Å": 1.3, "all_electrons_eV": 36.4, "VASP_eV": {"Zn and Pd at 400 eV": 20.03, "Zn and Pd_pv at 400 eV": 29.86, "Zn_sv_GW and Pd_sv_GW at 900 eV": 36.26}, "error_in_%": {"Zn and Pd at 400 eV": -45.0, "Zn and Pd_pv at 400 eV": -18.0, "Zn_sv_GW and Pd_sv_GW at 900 eV": -0.4}}, {"distance_Å": 1.4, "all_electrons_eV": 22.27, "VASP_eV": {"Zn and Pd at 400 eV": 14.61, "Zn and Pd_pv at 400 eV": 19.51, "Zn_sv_GW and Pd_sv_GW at 900 eV": 22.32}, "error_in_%": {"Zn and Pd at 400 eV": -34.4, "Zn and Pd_pv at 400 eV": -12.4, "Zn_sv_GW and Pd_sv_GW at 900 eV": 0.2}}, {"distance_Å": 1.5, "all_electrons_eV": 13.27, "VASP_eV": {"Zn and Pd at 400 eV": 10.13, "Zn and Pd_pv at 400 eV": 12.51, "Zn_sv_GW and Pd_sv_GW at 900 eV": 13.38}, "error_in_%": {"Zn and Pd at 400 eV": -23.6, "Zn and Pd_pv at 400 eV": -5.7, "Zn_sv_GW and Pd_sv_GW at 900 eV": 0.9}}, {"distance_Å": 1.6, "all_electrons_eV": 7.535, "VASP_eV": {"Zn and Pd at 400 eV": 6.449, "Zn and Pd_pv at 400 eV": 7.579, "Zn_sv_GW and Pd_sv_GW at 900 eV": 7.63}, "error_in_%": {"Zn and Pd at 400 eV": -14.4, "Zn and Pd_pv at 400 eV": 0.6, "Zn_sv_GW and Pd_sv_GW at 900 eV": 1.3}}, {"distance_Å": 1.8, "all_electrons_eV": 1.637, "VASP_eV": {"Zn and Pd at 400 eV": 1.588, "Zn and Pd_pv at 400 eV": 1.804, "Zn_sv_GW and Pd_sv_GW at 900 eV": 1.665}}, {"distance_Å": 2.0, "all_electrons_eV": -0.567, "VASP_eV": {"Zn and Pd at 400 eV": -0.55, "Zn and Pd_pv at 400 eV": -0.518, "Zn_sv_GW and Pd_sv_GW at 900 eV": -0.562}}, {"distance_Å": 2.2, "all_electrons_eV": -1.224, "VASP_eV": {"Zn and Pd at 400 eV": -1.222, "Zn and Pd_pv at 400 eV": -1.211, "Zn_sv_GW and Pd_sv_GW at 900 eV": -1.223}}]}, "run_times": ["a free atom's levels in PySCF, in r²SCAN and then Hartree–Fock, to choose its frozen core, 2 runs (1 atoms): 3 to 4 s each on 16 vCPUs (AMD EPYC).", "all-electron runs of a free atom in PySCF: a search of its configurations in r²SCAN, and then LDA, PBE0, ωB97M-V, Hartree–Fock, MP2 and CCSD(T), 2 runs (1 atoms): 11 to 75 s each on 16 vCPUs (AMD EPYC).", "all-electron runs of the pair at each distance in PySCF: a search of its configurations in r²SCAN, and then LDA, PBE0, ωB97M-V, Hartree–Fock, MP2 and CCSD(T) (2 atoms): 3,133 s on 32 vCPUs (AMD EPYC).", "a search of the pair's configurations, in all-electron Hartree–Fock in PySCF (2 atoms): 2,253 s on 16 vCPUs (AMD EPYC).", "all-electron runs of a free atom in PySCF, from each high-spin filling of its s and d orbitals: r²SCAN, LDA, PBE0, ωB97M-V, Hartree–Fock, MP2 and CCSD(T) (1 atoms): 77 s on 16 vCPUs (AMD EPYC).", "all-electron r²SCAN single points without spin in PySCF, of the pair and its atoms (2 atoms): 196 s on 16 vCPUs (AMD EPYC)."]}